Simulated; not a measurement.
{"formula": "CsCu2I3", "space_group": "Cmcm", "property": "relaxed structure and ground state", "method": {"name": "rev-vdW-DF2", "program": "VASP 6.6.1", "in_general": "The crystal is relaxed with density functional theory in VASP, a plane-wave PAW code, using rev-vdW-DF2, a nonlocal van der Waals functional, with spin. DFT starts from a learned potential's guess (PET-MAD or PET-OMat) where that lies near the starting structure, and from the starting structure too where the guess goes far. A few collinear magnetic orders are tried wherever a moment survives, and the relaxation keeps the starting symmetry unless such an order lowers it. All this is at 0 K, for perfectly ordered crystals, without zero-point energy, spin–orbit coupling or a Hubbard U. VASP gives the energies, forces and stresses, and our own optimiser moves the atoms and the cell, with the stress corrected for the finite cutoff.", "caveats": ["Spin–orbit coupling, which is left out, may narrow this gap. In our tests on 207 iodides, pooled over methods from PBE and r²SCAN to hybrids and G₀W₀, it took 0.2 eV off the gap in the median, and up to 0.5."]}, "values": {"volume_Å3_per_atom": 34.27, "density_g_per_cm3": 5.17, "formation_energy_eV_per_atom": -0.631, "band_gap_eV": 1.8, "least_direct_gap_eV": 1.8, "magnetic_order": "none"}, "structure": {"cell": {"a": 10.012, "b": 13.117, "c": 6.263}, "sites": [["Cs", "4c", 0, 0.1616, 0.25], ["Cu", "8e", 0.3687, 0, 0], ["I", "4c", 0, 0.6304, 0.25], ["I", "8g", 0.2206, 0.8835, 0.25]], "relaxed_in": "rev-vdW-DF2", "starting_structure": "a measured one from the Crystallography Open Database", "before_relaxation": {"space_group": "Cmcm", "cell": {"a": 10.548, "b": 13.172, "c": 6.097}, "sites": [["Cs", "4c", 0, 0.1722, 0.25], ["Cu", "8e", 0.351, 0, 0], ["I", "4c", 0, 0.6204, 0.25], ["I", "8g", 0.217, 0.881, 0.25]]}}, "measured": ["Measured at an unlisted temperature: a = 10.548 Å, b = 13.172 Å and c = 6.097 Å (Jiang et al., RSC Advances, 2023; COD 7246302). The relaxed volume is 2.9% smaller. In the measured cell, the relaxed fractional coordinates put every atom within 0.19 Å of its measured place."], "notes_on_the_results": {"notes": ["Relaxed CsCu₂I₃: space group Cmcm, 12 atoms in the primitive cell, 34.27 Å³ per atom, 5.17 g/cm³", "Neighbours: Cs has 10 I at 3.88 to 4.26 Å [2 more I at 5.02 Å]. Cu has 3 Cu (1 at 2.63 and 2 at 3.13 Å) and 4 I (2 at 2.64 and 2 at 2.67 Å) [CuI₄ tetrahedron, angles 105 to 121°]. I1 has 4 Cu at 2.67 Å and 2 Cs at 4.15 Å. I2 has 2 Cu at 2.64 Å (73° apart) and 4 Cs (2 at 3.88, 1 at 4.04 and 1 at 4.26 Å).", "DFT ends in this structure both from the starting structure and from a learned potential's guess.", "Formation energy: −0.631 eV per atom, from bcc Cs (space group Im-3m), fcc Cu (space group Fm-3m) and solid I₂ (space group Cmce).", "Magnetism: no moments survive from a start with parallel spins.", "Band gap (rev-vdW-DF2): 1.80 eV, direct, at Γ. Spin–orbit coupling, which is left out, may narrow this gap. In our tests on 207 iodides, pooled over methods from PBE and r²SCAN to hybrids and G₀W₀, it took 0.2 eV off the gap in the median, and up to 0.5."]}, "run_times": {"this_calculation": ["VASP, rev-vdW-DF2 single point, 3 runs (12 atoms): from 68 s (16 k-points, spin-polarised, light settings) to 89 s (54 k-points) on 16 vCPUs, summing to 4.0 min.", "The learned potential PET-OMat, finite-difference Hessian to precondition DFT's relaxation, 2 runs (12 atoms): 8 to 9 s each on 4 vCPUs (Intel Xeon).", "VASP, rev-vdW-DF2 relaxation, 2 runs (12 atoms): 3.5 min (16 k-points, 4 steps) and 4.3 min (8 k-points, 8 steps) on 16 vCPUs (AMD EPYC).", "VASP, rev-vdW-DF2 single point with band energies (12 atoms, 24 k-points, bands at 37 k-points): 2.3 min on 16 vCPUs (AMD EPYC).", "Together these used 3.8 vCPU-hours."]}}